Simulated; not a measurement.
{"formula": "Zr2C", "space_group": "R-3m", "property": "relaxed structure and formation energy", "method": {"name": "r²SCAN", "program": "dft", "known_error": "On alloys and other crystals with few anions or none in our tests, it missed measured formation enthalpies by 0.05 eV per atom and volumes by 1.5% on average. Its competing phases and elements may have used any of our builds. Put on one zero, their energies agreed within 0.13 meV per atom in nine of ten, but about one magnetic run in fifty ended in another state."}, "notes": ["A learned potential took the relaxation's first steps, and DFT finished it. No distortion of lower symmetry was looked for, except any that an order of spins or orbitals brings, so the crystal may be unstable against one.", "The hull is built from a list of measured and predicted phases of these elements, in the same method. Most of those were relaxed by a learned potential and then loosely by DFT, which in a few left the potential's cell as it was.", "In our tests the cohesive energies of 22 transition metals missed by 0.4 eV per atom on average, and a compound carries its elements' errors in proportion.", "The states at the Fermi level are averaged over about 0.1 eV.", "The formation energy is relative to ω-Zr (lower in r²SCAN than its usual form) and graphite."], "values": {"formation_energy_eV_per_atom": -0.716, "energy_above_hull_meV_per_atom": 25, "cohesive_energy_eV_per_atom": 7.05, "band_gap_eV": 0.0, "states_at_fermi_level_per_eV_per_atom": 0.53, "unenhanced_sommerfeld_coefficient_mJ_per_K2_per_mol_of_atoms": 1.24, "density_g_per_cm3": 6.21, "volume_Å3_per_atom": 17.34, "magnetic_order": "none", "dimensions_of_bonding": 3, "is_polar": false, "nearest_neighbours_Å": {"Zr–C": 2.3}, "neighbours": {"Zr": "3 C at 2.30 Å and 12 Zr (3 at 3.16, 6 at 3.34 and 3 at 3.47 Å)", "C": "6 Zr at 2.30 Å [CZr₆ octahedron, angles 87 to 93°]"}, "lowest_mixture_of_other_formulas": [{"formula": "Zr3C2", "space_group": "Fddd", "share_of_atoms": 0.833, "formation_energy_eV_per_atom": -0.885, "structure_is_from": "OQMD"}, {"formula": "Zr", "share_of_atoms": 0.167}], "energy_above_that_mixture_meV_per_atom": 21}, "structure": {"cell": {"a": 3.339, "c": 16.161}, "sites": [["Zr", "6c", 0, 0, 0.2559], ["C", "3a", 0, 0, 0]], "relaxed_in": "r²SCAN", "before_relaxation": {"source": "a calculated one from the Alexandria database", "space_group": "R-3m", "cell": {"a": 3.347, "c": 16.153}, "sites": [["Zr", "6c", 0, 0, 0.2553], ["C", "3a", 0, 0, 0]]}}, "notes_on_the_results": {"notes": ["Through its 3 C, Zr shares edges with 3 Zr, and corners with 9 Zr (Zr–C–Zr 93 to 180°).", "The crystal lies 25 meV per atom above another structure of this formula, one built by analogy with a form of Ti₂C, in space group Fd-3m. That structure has a formation energy of −0.741 eV per atom and 17.5 Å³ per atom, and is listed with 12 atoms in its primitive cell. On its own mesh of k-points, that structure's gap is zero in r²SCAN.", "The relaxed crystal is itself among the listed phases, one built by analogy with a form of Ti₂C.", "No lower state came from starting with parallel spins."]}, "run_times": {"relaxation_and_ground_state": ["The learned potential PET-MAD, first guess at the structure, which DFT may not use (3 atoms): 16 s on 4 vCPUs (AMD EPYC).", "r²SCAN single point, 4 runs (3 atoms): from 7 s (196 k-points, spin-polarised) to 11 s (784 k-points, spin-polarised, light settings) on 4 vCPUs (AMD EPYC), summing to 34 s.", "r²SCAN relaxation (3 atoms, 864 k-points, 6 steps): 12 s on 4 vCPUs (AMD EPYC).", "r²SCAN relaxation (3 atoms, 4,000 k-points, 4 steps): 10 s on 16 vCPUs (AMD EPYC).", "r²SCAN single point with band energies (3 atoms, 864 k-points, bands at 396 k-points): 11 s on 4 vCPUs (AMD EPYC).", "Together these used 7.5 vCPU-minutes."]}}